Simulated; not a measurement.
{"formula": "La3Pd4Si4", "space_group": "Immm", "property": "surface energy and work function", "of": {"face": "(1 0 0)", "termination": "La3Pd4Si4, with La3Pd4Si4 at 2.13 Å beneath it as cut"}, "method": {"name": "r²SCAN on a slab", "program": "dft", "known_error": "In our r²SCAN tests, work functions were 0.2 eV too low on average and up to 0.7 (37 faces of 16 crystals), and five elements' mean surface energies within 21% of measurement; compounds' are untested."}, "notes": ["The surface stress is rough: in our test on one face of a metal, it went from 0.8 to 1.9 N/m with the mesh and the thickness.", "The cut breaks 18.9 La–Si (3.23 to 3.28 Å), 15.1 La–Pd (3.23 to 3.34 Å), 3.8 Pd–Pd (3.03 Å) and 3.8 Pd–Si (2.46 Å) bonds per nm², for the two new faces together.", "The slab is bare and stoichiometric. A learned potential (PET-OMat) chose its cut and starting positions, from which r²SCAN relaxed it. A reconstruction may have been missed, and no other thickness was tried."], "values": {"surface_energy_J_per_m2": 1.38, "work_function_eV": 3.71, "tensile_surface_stress_averaged_over_directions_N_per_m": 1.1, "outer_atoms_move_out_from_slab_middle_A": {"Pd": {"least": -0.28, "greatest": 0.01}, "Si": -0.02, "La": -0.16}}, "structure": {"cell": {"a": 4.27, "b": 4.294, "c": 24.61}, "sites": [["La", "2a", 0, 0, 0], ["La", "4j", 0.5, 0, 0.3527], ["Pd", "4i", 0, 0, 0.2484], ["Pd", "4j", 0.5, 0, 0.0987], ["Si", "4i", 0, 0, 0.4511], ["Si", "4j", 0.5, 0, 0.1988]], "relaxed_in": "r²SCAN", "starting_structure": "a calculated one from the Materials Project", "slab": {"atoms": 55, "thickness_A": 10.7, "surface_cell": {"a": 4.29, "b": 24.61, "gamma": 90.0}}}, "ground_state": {"method": "r²SCAN", "program": "dft", "energy_above_hull_meV_per_atom": 0, "magnetic_order": "none"}, "run_times": {"this_property": ["The learned potential PET-OMat, first guess at the structure, which DFT may not use (11 atoms): 10 s on 4 vCPUs (Intel Xeon).", "The learned potential PET-OMat, screening and relaxations of candidate slabs, 3 runs (at most 112 atoms): from 31 s (1 face) to 3.2 min (15 faces) on 16 vCPUs, summing to 4.8 min.", "r²SCAN relaxation in a fixed cell, 3 runs (18 k-points, cell with vacuum): from 91 s (44 atoms, 5 steps) to 2.1 min (55 atoms, 6 steps) on 16 vCPUs (AMD EPYC), summing to 5.5 min.", "r²SCAN single point, 6 runs: from 44 s (11 atoms, 864 k-points) to 1.8 min (55 atoms, 39 k-points, cell with vacuum) on 16 vCPUs (AMD EPYC), summing to 7.6 min.", "Together these used 4.8 vCPU-hours.", "These runs were for 3 cuts of its faces together."]}}